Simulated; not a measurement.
{"formula": "CuSCN", "space_group": "R3m", "property": "point defect", "of": {"defect": "P on S's site"}, "method": {"name": "HSE06 supercell at one k-point, with the atoms held where r²SCAN left them after a search in PBEsol, and corrected for its size", "program": "VASP 6.6.1, with our DFT code for the band gap and the permittivities, and pydefect 0.10.1 for the correction", "known_error": "Only two deep acceptors' levels were checked, which were 0.06 and 0.13 eV deeper than measured."}, "notes": ["Charges from +3 to −1 were calculated, in a supercell of 48 atoms whose images lie 9.6 Å apart. There, at one mean-value k-point, away from Γ, VASP relaxed 14 defect structures with PBEsol, and then, with r²SCAN, the best at each charge that the defect held. A relaxation stops, often at its first step in the second functional, once it is predicted to gain under 4 meV more in the first or 8 meV in the second, and that gain is counted. One that runs out of steps may have up to 50 meV left. The size correction (after Kumagai and Oba) uses a static permittivity of 4.8 to 6.4 by axis.", "Only the nearest neighbours are listed, so longer bonds may be left out.", "The remaining notes are on the crystal's structure and ground state.", "r²SCAN puts Cu's and Ag's filled d levels too high, so such a compound's gap is typically 0.6 to 1.1 eV too narrow, and can close."], "caution": "Some of these results are doubtful; see the notes after them.", "structure": {"cell": {"a": 3.788, "c": 16.377}, "sites": [["Cu", "3a", 0, 0, 0], ["C", "3a", 0, 0, 0.1862], ["N", "3a", 0, 0, 0.115], ["S", "3a", 0, 0, 0.2876]], "relaxed_in": "r²SCAN", "starting_structure": "a calculated one from the Materials Project"}, "values": {"host_band_gap_eV": 3.42, "stable_charges": [0, -1], "transition_levels": [{"charges": "0/-1", "above_valence_band_eV": 1.03, "below_conduction_band_eV": 2.39}]}, "ground_state": {"method": "r²SCAN", "program": "our DFT code", "energy_above_hull_meV_per_atom": 286, "magnetic_order": "none"}, "notes_on_the_results": {"notes": ["VASP then ran HSE06 on two of the defect's structures and on the perfect cell, with the atoms held. Those are the states that were stable in r²SCAN or might become so, and the hybrid hasn't tested any other charge. The valence-band top is the perfect cell's highest level, moved by r²SCAN's step from its k-point to the true top, and the gap of 3.4 eV is HSE06's by our DFT code.", "As the Fermi level rises through the gap, the defect's charge goes from 0 to −1. (0/−1) lies 1.03 eV above the valence-band top and 2.39 eV below the conduction-band bottom. No positive state was found to be stable in the gap.", "Counting from the valence-band top, the study from r²SCAN's energies, in the same gap, has (0/−1) at 1.15 eV.", "At a charge of −1, it has 1 C at 1.72 Å and 3 Cu at 2.21 Å, where S had 1 C at 1.66 Å and 3 Cu at 2.31 Å. At a charge of 0, with one unpaired electron and 67% of the atoms' spin on one P, three Cu and one N, it has 1 C at 1.72 Å and 3 Cu at 2.20 to 2.25 Å, where S had 1 C at 1.66 Å and 3 Cu at 2.31 Å.", "HSE06 often makes so wide a gap too narrow, by a few tenths of an eV or, in the widest, by over 2 eV, so levels may lie further from one edge or both than is given, and one just inside the true gap may be missed."]}, "run_times": {"this_property": ["Our DFT code, r²SCAN single point (4 atoms, 196 k-points): 5 s on 4 vCPUs (Intel Xeon Platinum 8259CL).", "Our DFT code, HSE06 single point with band energies (4 atoms, 196 k-points, bands at 1 k-point): 9 s on 16 vCPUs (AMD EPYC).", "Our DFT code, r²SCAN single point with band energies (4 atoms, 320 k-points, bands at 4 k-points): 3 s on 4 vCPUs (Intel Xeon 6975P-C).", "Our DFT code, r²SCAN DFPT Γ-point phonons, permittivity and Born charges with their ground state (4 atoms, 196 k-points, further k-points of its own for the field's response): 38 s on 4 vCPUs (Intel Xeon Platinum 8259CL).", "pydefect, finite-size charge corrections, 21 runs: 2 to 3 s each on 4 vCPUs, summing to 51 s.", "Its runs, timed or not, include those on the perfect crystal, and the semilocal search for the defect's structures."]}}